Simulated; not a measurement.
{"material": "amorphous Si₀.₇Ba₀.₃O₁.₀₃N₀.₄₄ on monolayer MoSe₂", "family": "amorphous insulators on monolayer channels", "design": {"channel": "MoSe2", "host": "Si", "guest": "Ba", "share": 0.3, "nitrogen": 0.3}, "what": "one cell of amorphous Si₀.₇Ba₀.₃O₁.₀₃N₀.₄₄", "formula": "Ba14N20O48Si32", "method": "Quenched from the melt with the learned potential PET-MAD, which also gave the vibrations, and relaxed with its cell in r²SCAN (our DFT code). The gap with vibrations is from one snapshot, so its difference from the gap at rest is noisy. A gap is at Γ. It passes over one filled level for every 20 anions, and up to as many empty ones that are spread over fewer than ten atoms. The optical permittivity is from r²SCAN in VASP.", "check_against_measurements": {"summary": "This method failed its check, against 20 barriers for holes by photoemission on MoS₂ and WS₂ of one or more layers. A change of insulator was 1.31 eV off (root mean square), where 0.5 was allowed and predicting no change gives 1.28. The values were 1.0 eV off, and the worst, one each of TiO₂ and ZnO, 2.5 eV. Three changes of channel on silica were 0.95 eV off, against 0.57. Six conduction edges by internal photoemission were from 0.4 eV too low to 1.4 eV too high. These figures are from before hydrogen was tethered to the anions in the melt. The channel's gap, which the barrier for electrons subtracts, is unchecked, as are the density, the permittivity and the bonds.", "properties": {}}, "caveats": ["By our own rule, a cell is partly crystallised if its cations' strongest Bragg peak is over half a perfect crystal's. Glassy ones have 0.15 to 0.4 of it, and some lie between.", "The hybrid's gaps of these glasses can miss those of real films by about 2 eV either way. Silica's is 9.9 eV against a measured 8.9 (Afanas'ev and Stesmans, 2000)."], "quench_ps": 13.8, "partly_crystallised": false, "density_g_cm3": 3.499, "optical_permittivity_zz": 2.88, "gap_ev": {"r2scan": 3.149, "hse06": 3.957, "dielectric_dependent_pbe0": 5.487, "dielectric_dependent_pbe0_with_vibrations": 5.38}, "cations": {"Ba": {"anions_around": 5.786, "median_bond_angstrom": 2.815}, "Si": {"anions_around": 3.938, "median_bond_angstrom": 1.66}}, "largest_force_left_ev_angstrom": 0.048, "structure_from_learned_potential": {"lattice_angstrom": [[12.289, 0.0, 0.0], [0.0, 12.289, 0.0], [0.0, 0.0, 12.289]], "sites_fractional": [["O", 0.2401, 0.8851, 0.0528], ["O", 0.5701, 0.9492, 0.8675], ["O", 0.9667, 0.8689, 0.0228], ["Si", 0.4525, 0.4106, 0.2189], ["N", 0.6839, 0.6436, 0.2127], ["Si", 0.6761, 0.953, 0.9468], ["Si", 0.888, 0.9645, 0.6218], ["O", 0.9516, 0.4692, 0.5973], ["Si", 0.728, 0.7663, 0.2345], ["Si", 0.5645, 0.9396, 0.1595], ["Si", 0.9965, 0.9362, 0.4581], ["O", 0.7977, 0.2152, 0.7854], ["N", 0.1224, 0.2377, 0.8941], ["N", 0.812, 0.4389, 0.7427], ["O", 0.4143, 0.3901, 0.346], ["Si", 0.879, 0.3826, 0.1402], ["Ba", 0.5642, 0.4104, 0.615], ["Si", 0.4785, 0.862, 0.8139], ["O", 0.8979, 0.8548, 0.6966], ["Si", 0.8413, 0.0896, 0.8155], ["O", 0.7632, 0.4434, 0.1733], ["Ba", 0.0245, 0.2376, 0.3895], ["Ba", 0.5701, 0.0138, 0.5637], ["Si", 0.8325, 0.4013, 0.6078], ["O", 0.3323, 0.9037, 0.2487], ["N", 0.3333, 0.1172, 0.1739], ["O", 0.3791, 0.1525, 0.7781], ["O", 0.5421, 0.8371, 0.6919], ["Si", 0.9478, 0.7362, 0.6584], ["O", 0.9783, 0.6192, 0.1987], ["N", 0.013, 0.0082, 0.5768], ["O", 0.4739, 0.7631, 0.5012], ["Ba", 0.1382, 0.8604, 0.8749], ["O", 0.0975, 0.1476, 0.2001], ["N", 0.0571, 0.5187, 0.7822], ["O", 0.7547, 0.0573, 0.9109], ["Si", 0.322, 0.0365, 0.7325], ["N", 0.1762, 0.1494, 0.5159], ["Ba", 0.1615, 0.4879, 0.1932], ["N", 0.2283, 0.5631, 0.619], ["O", 0.3628, 0.2458, 0.4857], ["Ba", 0.3979, 0.5939, 0.9754], ["N", 0.0871, 0.8821, 0.385], ["O", 0.65, 0.2037, 0.6116], ["O", 0.851, 0.2709, 0.0813], ["Si", 0.1209, 0.5525, 0.9058], ["Si", 0.3089, 0.1195, 0.503], ["Ba", 0.1977, 0.3451, 0.6762], ["Ba", 0.2596, 0.8244, 0.5271], ["N", 0.8566, 0.9241, 0.4883], ["O", 0.3416, 0.7178, 0.1427], ["O", 0.4657, 0.8861, 0.0902], ["Si", 0.6605, 0.5279, 0.1488], ["O", 0.5672, 0.4723, 0.2314], ["Si", 0.8511, 0.8071, 0.0303], ["Si", 0.2161, 0.1944, 0.1873], ["O", 0.7469, 0.4399, 0.5178], ["O", 0.6817, 0.7994, 0.5453], ["Si", 0.388, 0.217, 0.0912], ["Si", 0.2305, 0.5411, 0.4884], ["O", 0.3491, 0.0598, 0.3888], ["O", 0.8533, 0.2682, 0.5838], ["O", 0.2149, 0.6245, 0.8331], ["O", 0.9535, 0.3788, 0.2494], ["Si", 0.2128, 0.3147, 0.9519], ["Ba", 0.4623, 0.6704, 0.308], ["O", 0.4481, 0.1914, 0.9774], ["O", 0.5834, 0.6252, 0.6421], ["O", 0.6438, 0.9962, 0.0724], ["N", 0.0827, 0.7305, 0.6715], ["O", 0.8881, 0.7153, 0.5363], ["Si", 0.7705, 0.19, 0.6549], ["O", 0.7827, 0.7608, 0.3584], ["Ba", 0.6894, 0.6624, 0.8465], ["O", 0.3245, 0.3333, 0.8757], ["Si", 0.38, 0.027, 0.2668], ["N", 0.7476, 0.8396, 0.9494], ["O", 0.9321, 0.4685, 0.0504], ["Si", 0.563, 0.7443, 0.5956], ["O", 0.8609, 0.6719, 0.0166], ["O", 0.6236, 0.8509, 0.239], ["O", 0.1794, 0.4456, 0.963], ["Si", 0.1458, 0.6161, 0.7129], ["N", 0.0783, 0.6299, 0.0062], ["Si", 0.3414, 0.847, 0.1225], ["O", 0.4721, 0.2946, 0.1582], ["N", 0.2143, 0.4136, 0.4504], ["Si", 0.4266, 0.2464, 0.8559], ["N", 0.2582, 0.2761, 0.0789], ["Si", 0.1107, 0.0968, 0.6216], ["O", 0.887, 0.6442, 0.7334], ["O", 0.5125, 0.0237, 0.2494], ["O", 0.3673, 0.4892, 0.1625], ["O", 0.043, 0.1955, 0.6873], ["O", 0.6221, 0.5241, 0.0232], ["Si", 0.9271, 0.5147, 0.7282], ["Ba", 0.7064, 0.3358, 0.931], ["Si", 0.077, 0.143, 0.812], ["Ba", 0.846, 0.5453, 0.3598], ["O", 0.4861, 0.7467, 0.8759], ["Ba", 0.9434, 0.0868, 0.0677], ["N", 0.8039, 0.053, 0.6801], ["N", 0.1776, 0.0584, 0.7411], ["Si", 0.7971, 0.7984, 0.4826], ["O", 0.8222, 0.8245, 0.1628], ["O", 0.2575, 0.6317, 0.4011], ["O", 0.526, 0.3162, 0.8113], ["Si", 0.3068, 0.3299, 0.397], ["Ba", 0.0905, 0.8048, 0.1906], ["O", 0.2358, 0.2709, 0.2988], ["N", 0.356, 0.9196, 0.794], ["Si", 0.9606, 0.5995, 0.069], ["N", 0.3589, 0.0363, 0.5977], ["N", 0.9689, 0.0693, 0.8541]]}, "structure_after_r2scan": {"lattice_angstrom": [[12.071, -0.016, -0.253], [-0.016, 12.595, 0.088], [-0.253, 0.088, 12.084]], "sites_fractional": [["O", 0.2273, 0.8967, 0.0564], ["O", 0.5691, 0.948, 0.8585], ["O", 0.9696, 0.8591, 0.0228], ["Si", 0.4576, 0.4142, 0.2334], ["N", 0.684, 0.6401, 0.2022], ["Si", 0.6791, 0.947, 0.9406], ["Si", 0.8878, 0.9637, 0.6201], ["O", 0.9438, 0.4774, 0.593], ["Si", 0.7236, 0.761, 0.226], ["Si", 0.5646, 0.9413, 0.1523], ["Si", 0.9913, 0.9331, 0.4543], ["O", 0.8025, 0.2121, 0.7869], ["N", 0.1212, 0.2509, 0.88], ["N", 0.8111, 0.4404, 0.7424], ["O", 0.4221, 0.3906, 0.3622], ["Si", 0.8818, 0.3799, 0.1474], ["Ba", 0.5515, 0.3984, 0.6007], ["Si", 0.4754, 0.857, 0.8137], ["O", 0.8939, 0.8563, 0.6986], ["Si", 0.8472, 0.0885, 0.815], ["O", 0.7649, 0.439, 0.178], ["Ba", 0.0168, 0.2204, 0.375], ["Ba", 0.5729, 0.0129, 0.5747], ["Si", 0.8261, 0.4042, 0.6063], ["O", 0.3388, 0.9144, 0.2508], ["N", 0.3419, 0.1253, 0.1778], ["O", 0.3908, 0.1362, 0.7982], ["O", 0.5338, 0.8299, 0.6907], ["Si", 0.9419, 0.7394, 0.6617], ["O", 0.9766, 0.6119, 0.2015], ["N", 0.0169, 0.9992, 0.5762], ["O", 0.46, 0.7607, 0.4968], ["Ba", 0.1289, 0.8688, 0.8702], ["O", 0.1013, 0.1526, 0.193], ["N", 0.0562, 0.5246, 0.7798], ["O", 0.7603, 0.0479, 0.9056], ["Si", 0.3251, 0.0338, 0.7401], ["N", 0.1757, 0.1436, 0.5097], ["Ba", 0.1596, 0.4796, 0.1989], ["N", 0.2242, 0.5707, 0.617], ["O", 0.363, 0.2471, 0.4961], ["Ba", 0.3965, 0.6012, 0.9844], ["N", 0.0802, 0.8918, 0.3725], ["O", 0.6501, 0.2038, 0.606], ["O", 0.8573, 0.2663, 0.0951], ["Si", 0.1249, 0.5527, 0.9058], ["Si", 0.3129, 0.1209, 0.5058], ["Ba", 0.169, 0.3553, 0.6724], ["Ba", 0.2581, 0.8305, 0.5332], ["N", 0.8496, 0.9229, 0.4848], ["O", 0.3421, 0.7344, 0.1419], ["O", 0.4562, 0.9057, 0.0786], ["Si", 0.66, 0.5215, 0.1512], ["O", 0.575, 0.4737, 0.2465], ["Si", 0.8519, 0.7991, 0.0271], ["Si", 0.2222, 0.1994, 0.1857], ["O", 0.735, 0.4387, 0.5136], ["O", 0.6718, 0.8015, 0.5429], ["Si", 0.3974, 0.2252, 0.0976], ["Si", 0.228, 0.5455, 0.4854], ["O", 0.3683, 0.0668, 0.3946], ["O", 0.8534, 0.2758, 0.585], ["O", 0.2165, 0.6294, 0.8364], ["O", 0.9623, 0.3821, 0.2584], ["Si", 0.2189, 0.3181, 0.9446], ["Ba", 0.4625, 0.6711, 0.3069], ["O", 0.4655, 0.2057, 0.988], ["O", 0.578, 0.6249, 0.6382], ["O", 0.6514, 0.9901, 0.0677], ["N", 0.0792, 0.735, 0.6742], ["O", 0.8807, 0.7193, 0.537], ["Si", 0.774, 0.1926, 0.6525], ["O", 0.7713, 0.7581, 0.3565], ["Ba", 0.6817, 0.6555, 0.8465], ["O", 0.3301, 0.3264, 0.867], ["Si", 0.3917, 0.0332, 0.2698], ["N", 0.7458, 0.8331, 0.9425], ["O", 0.928, 0.464, 0.0515], ["Si", 0.5547, 0.7422, 0.593], ["O", 0.8616, 0.667, 0.0116], ["O", 0.616, 0.8416, 0.2247], ["O", 0.1926, 0.4472, 0.9546], ["Si", 0.1453, 0.6223, 0.7126], ["N", 0.0818, 0.6174, 0.0127], ["Si", 0.3374, 0.8613, 0.122], ["O", 0.4766, 0.3021, 0.1732], ["N", 0.2198, 0.4183, 0.4533], ["Si", 0.4346, 0.2421, 0.8574], ["N", 0.2642, 0.2793, 0.0758], ["Si", 0.1127, 0.0934, 0.6188], ["O", 0.881, 0.6464, 0.7342], ["O", 0.5254, 0.0236, 0.2478], ["O", 0.37, 0.4939, 0.1759], ["O", 0.0382, 0.1864, 0.6791], ["O", 0.6126, 0.5113, 0.0248], ["Si", 0.9221, 0.5206, 0.7262], ["Ba", 0.7135, 0.3378, 0.9298], ["Si", 0.0808, 0.1457, 0.8105], ["Ba", 0.8495, 0.5483, 0.3653], ["O", 0.4883, 0.7469, 0.8819], ["Ba", 0.9384, 0.0711, 0.0761], ["N", 0.8103, 0.0575, 0.675], ["N", 0.1816, 0.063, 0.7449], ["Si", 0.7873, 0.8003, 0.4801], ["O", 0.8228, 0.8167, 0.1602], ["O", 0.2407, 0.6316, 0.3901], ["O", 0.5325, 0.3064, 0.8031], ["Si", 0.3089, 0.3318, 0.4042], ["Ba", 0.1001, 0.7872, 0.1941], ["O", 0.2392, 0.2749, 0.3], ["N", 0.3495, 0.9116, 0.7932], ["Si", 0.9598, 0.5921, 0.0695], ["N", 0.3617, 0.039, 0.6051], ["N", 0.9773, 0.0702, 0.8608]]}, "run_times": ["r²SCAN and HSE06 on the channel in our DFT code, 2 runs (3 to 12 atoms): 10 to 58 s each on 16 vCPUs (AMD EPYC).", "melt, quench and vibrations of the glass with PET-MAD, 6 runs (114 atoms): 2,363 to 2,524 s each on 4 vCPUs (AMD EPYC).", "r²SCAN relaxation of the glass in our DFT code, 6 runs (114 atoms): 222 to 1,171 s each on 16 vCPUs (AMD EPYC, Intel Xeon).", "levels of the glass in our DFT code, once with HSE06 and twice with dielectric-dependent PBE0, 6 runs (114 atoms): 201 to 452 s each on 16 vCPUs (AMD EPYC).", "melt and quench of the film with PET-MAD, 16 runs (143 atoms): 2,017 to 3,082 s each on 4 vCPUs (AMD EPYC).", "relaxation of the sheet on the film with PET-MAD and D3, 16 runs (179 atoms): 481 to 896 s each on 4 vCPUs (AMD EPYC).", "r²SCAN+rVV10 relaxation of the stack in our DFT code, 16 runs (179 atoms): 82 to 290 s each on 16 vCPUs (AMD EPYC, Intel Xeon)."]}